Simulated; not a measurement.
{"formula": "Hf2C", "space_group": "Fd-3m", "property": "electron–phonon coupling and superconductivity", "method": {"name": "Harmonic phonons and their coupling to the electrons by linear response in PBEsol, with spin–orbit coupling, and then the isotropic Eliashberg equations, with an assumed μ* of 0.13, the conventional value (arXiv:cond-mat/9604124), which we take at the phonons' root mean square energy", "program": "dft", "known_error": "In our tests on 11 heavy superconductors it gave 0.4 to 3.4 times the measured transition temperatures, and typically 0.8 times."}, "notes": ["The mesh of phonons stands for a supercell 13 Å wide. The electrons' smearing of 0.4 eV, with which the phonons were calculated, can hide a weak charge-density wave. For the sums over the Fermi surface, the phonons and their coupling were interpolated onto a much denser mesh.", "A transition temperature of zero means that none was found down to 0.1 K.", "It's in PBEsol since we don't run r²SCAN's linear response with spin–orbit coupling."], "caution": "Some of these results are doubtful; see the notes after them.", "values": {"electron_phonon_coupling_lambda": 0.16, "lambda_by_the_element_that_moves": {"Hf": 0.12, "C": 0.03}, "three_lowest_branches_share_of_lambda_percent": 16, "most_strongly_coupled_share_of_the_zone_that_gives_half_of_lambda_percent": 45, "superconducting_temperature_K": 0.0, "superconducting_temperature_at_other_mu_star_K": {"0.10": 0, "0.16": 0}, "superconducting_temperature_anisotropic_K": 0.0, "sommerfeld_coefficient_with_phonon_enhancement_mJ_per_K2_per_mol_of_formula_units": 2.6, "states_of_both_spins_at_fermi_level_per_eV_per_atom": 0.32, "plasma_energy_eV": 2.9, "root_mean_square_fermi_speed_1e6_m_per_s": 0.41, "coupling_weighted_logarithmic_mean_phonon_energy_meV": 20, "coupling_weighted_root_mean_square_phonon_energy_meV": 36, "lambda_times_mean_square_phonon_energy_meV2": 200, "phonon_energy_below_which_half_of_lambda_lies_meV": 18, "highest_phonon_energy_meV": 84}, "structure": {"origin_choice": 2, "cell": {"a": 9.244}, "sites": [["Hf", "32e", 0.2445, 0.2445, 0.2445], ["C", "16c", 0, 0, 0]], "relaxed_in": "r²SCAN", "starting_structure": "a calculated one from the Alexandria database"}, "ground_state": {"method": "r²SCAN", "program": "dft", "energy_above_hull_meV_per_atom": 8, "magnetic_order": "none"}, "notes_on_the_results": {"notes": ["The values aren't for the structure given, but for the one to which it relaxes again in PBEsol without spin–orbit coupling, where its volume is 2.2% smaller.", "With an eighth of the points on the mesh for the Fermi surface, λ comes out within 1%. The full mesh's density of states is within 3% of the converged one. The phonons' own mesh wasn't refined."]}, "run_times": {"this_property": ["PBEsol single point, 2 runs (12 atoms): 7 s (4×4×4 k-mesh) and 15 s (8×8×8 k-mesh) on 4 vCPUs (Intel Xeon).", "PBEsol relaxation (12 atoms, 6×6×6 k-mesh, 5 steps): 16 s on 4 vCPUs (Intel Xeon).", "PBEsol+SOC DFPT electron–phonon coupling with its ground state, Boltzmann resistivity and Eliashberg equations (12 atoms, 6×6×6 k-mesh, 2×2×2 q-mesh, 14×14×14 fine k- and q-mesh): 66 min on 60 vCPUs (Intel Xeon).", "Together these used 66 vCPU-hours."]}}